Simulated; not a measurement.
{"formula": "Sr3CoO5", "space_group": "I4/mcm", "property": "effective masses", "method": {"name": "r²SCAN+U without spin–orbit coupling or phonons, as the bare bands' conductivity masses, averaged over each edge's carriers at 300 K", "program": "The DFT code and BoltzTraP2 26.3.1"}, "notes": ["A carrier's mass is the harmonic mean over directions.", "The distance to the next band is the least at one k-point, among the states within 0.1 eV of the edge.", "The moments are held in their order, which a real crystal may have lost at 300 K. Another order, even of nearly the same energy, can halve or double a heavy mass.", "Values are capped at 50 mₑ. A heavier mass is only rough, and the interpolation's noise can make it far too light.", "These masses can depend strongly on the U, and with the same U two codes differed by a quarter in one of our tests. Real carriers in such a crystal may hop as small polarons, which are left out.", "The remaining notes are on the crystal's structure and ground state.", "In our tests on oxides, the gap in r²SCAN with a U missed measured ones by 0.5 eV on average, and was about as often too wide as too narrow.", "r²SCAN+U can choose the wrong magnetic order, or give one to a crystal that really has none."], "caution": "Some of these results are doubtful; see the notes after them.", "structure": {"cell": {"a": 6.858, "c": 11.219}, "sites": [["Sr", "4a", 0, 0, 0.25], ["Sr", "8h", 0.1745, 0.6745, 0], ["Co", "4b", 0, 0.5, 0.25], ["O", "4c", 0, 0, 0], ["O", "16l", 0.1441, 0.6441, 0.3486]], "relaxed_in": "r²SCAN+U (U = 2.3 eV on Co)", "starting_structure": "a guess, made by putting other elements into a known structure and scaling its cell"}, "values": {"electron_mass_mₑ": 49, "electron_masses_by_direction_mₑ": {"in the ab plane": 41, "along c": "over 50"}, "electron_density_of_states_mass_mₑ": 21, "effective_density_of_conduction_states_at_300_K_per_cm3": 2.5e+21, "distance_to_the_next_conduction_band_of_its_spin_eV": 0.0, "hole_mass_mₑ": 2.2, "hole_masses_by_direction_mₑ": {"in the ab plane": 1.6, "along c": 15}, "hole_density_of_states_mass_mₑ": 9.7, "effective_density_of_valence_states_at_300_K_per_cm3": 7.6e+20, "distance_to_the_next_valence_band_of_its_spin_eV": 0.0}, "ground_state": {"method": "r²SCAN+U", "program": "dft", "energy_above_hull_meV_per_atom": 19, "magnetic_order": "antiferromagnetic"}, "notes_on_the_results": {"notes": ["Electrons: 41.0 mₑ in the ab plane and 77 along c, with a harmonic mean of 48.5. Their density-of-states mass, with all bands and valleys, is 21.3 mₑ. Two bands of one spin meet at the edge.", "Two bands of one spin meet at the valence top.", "The gap of these bands, 0.96 eV, is well under HSE06's, 2.06, but HSE06 can overstate the gaps of such compounds, so either may be the nearer.", "The magnetic cell is twice as large as the crystal's primitive cell. That folds the bands, so the next band can be the same one, brought from another wavevector."], "on_the_method": {"known_error": "We have no test on magnets or on bands as narrow as its electrons', whose masses depend strongly on the functional and the U, and whose real carriers often hop as small polarons."}}, "run_times": {"this_property": ["r²SCAN+U single point with band energies, 7 runs (36 atoms, 72 k-points, spin-polarised): from 19 s (bands at 1 k-point) to 3.1 min (bands at 320 k-points) on 16 vCPUs (AMD EPYC), summing to 11 min.", "BoltzTraP2, band interpolation and Boltzmann transport (36 atoms, 24 bands, 543 irreducible k-points): 12 s on 4 vCPUs (AMD EPYC).", "Together these used 3.0 vCPU-hours."]}}